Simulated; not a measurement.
{"formula": "MnSc2TiO6", "space_group": "R3", "property": "magnetic ground state among collinear orders", "method": {"name": "r²SCAN+U (U = 1.7 eV on Mn and 1.4 eV on Ti)", "program": "dft", "known_error": "On oxides and halides with a U in our tests, it told rightly whether a magnet has a net moment or is an antiferromagnet in 158 of 184, missed measured ordered moments by 0.3 μB on average, and gave an order to 10 of 11 that really have none. Its competing phases and elements may have used one too. Put on one zero, their energies agreed within 0.13 meV per atom in nine of ten, but about one magnetic run in fifty ended in another state."}, "notes": ["The moments are spins alone, and a site's is that within a sphere whose radius is about 0.4 of its atom's shortest bond.", "In our tests on oxides of divalent Mn or Ni, the gap in r²SCAN with a U was mostly too narrow, by up to 1.8 eV."], "caution": "Some of these results are doubtful; see the notes after them.", "values": {"magnetic_order": "antiferromagnetic", "kind_of_order_is_decided_in_this_method": true, "net_moment_μB_per_formula_unit": 0.0, "site_moments_μB": {"Mn": [4.11, -4.11]}, "list_of_orders": [{"order": "the ground state's order (spins opposed in none of the Mn–Mn pairs at 5.26 Å and all at 5.61 Å)", "energy_meV_per_magnetic_atom": -2.2}, {"order": "spins opposed in 2/3 of the Mn–Mn pairs at 5.26 Å and 2/3 at 5.61 Å", "energy_meV_per_magnetic_atom": -1.7}, {"order": "spins opposed in 2/3 of the Mn–Mn pairs at 5.26 Å and 1/3 at 5.61 Å", "energy_meV_per_magnetic_atom": -1.6}, {"order": "parallel spins", "energy_meV_per_magnetic_atom": 0}]}, "structure": {"cell": {"a": 5.263, "c": 14.14}, "sites": [["Mn", "3a", 0, 0, 0], ["Sc", "3a", 0, 0, 0.2172], ["Sc", "3a", 0, 0, 0.7179], ["Ti", "3a", 0, 0, 0.5105], ["O", "9b", 0.0039, 0.3607, 0.7838], ["O", "9b", 0.0504, 0.6758, 0.2773]], "relaxed_in": "r²SCAN+U (U = 1.7 eV on Mn and 1.4 eV on Ti)", "starting_structure": "a calculated one from the Alexandria database"}, "ground_state": {"method": "r²SCAN+U", "program": "dft", "energy_above_hull_meV_per_atom": 30}, "notes_on_the_results": {"notes": ["By their coarse meshes of k-points, the list's energies can be several meV off.", "Spins are parallel out to 5.26 Å, and opposed in all of the Mn–Mn pairs at 5.61 Å and in all at 7.69 Å. The spins form alternating (001) layers, 4.7 Å apart.", "This is the lowest state found from four collinear starts. The list's distances and energies, per Mn, are from rougher runs with fewer k-points, on the structure relaxed from parallel spins. With the full k-points, and relaxed only where that promised a gain, this state lies 2.2 meV per Mn below parallel spins. Relaxing this order promised next to no gain, so its structure is the one to which the parallel start relaxed."]}}